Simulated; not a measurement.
{"property": "capture of carriers at a defect's level", "host": "monoclinic ZrO₂", "formula": "ZrO2", "space_group": "P2_1/c", "defect": "Re on a site of Zr", "symbol": "Re_Zr", "level": "(-3/-4)", "method": "Every value is calculated by DFT, and not measured, in our plane-wave PAW DFT code. Each is under its method's name: the screened hybrid HSE06; DD-r²SCAN, which is r²SCAN with a share of 1/ε∞ = 0.206 of unscreened exact exchange; the middle-range hybrid HISS; or plain r²SCAN, whose gap is too narrow. The cell has 144 sites, on r²SCAN's lattice, with one mean-value k-point and smooth cutoffs centred on 510 eV (HSE06 and HISS) and 540 eV (DD-r²SCAN and r²SCAN). Each charge's start came from a search of many sites, shapes and spins in r²SCAN and HSE06. HSE06 relaxed those starts. To find two states that a downhill path joins, one charge's structure is then given the other charge and relaxed. Each method relaxed both states at those spins, and followed each along the line through the minima, with closed shells kept unpolarised. Lower electronic states were searched for at both minima's structures, and not at the other points. The points take a looser SCF tolerance than the default, which moved a test's energy by under 0.2 meV. Where the carrier leaves its orbital on the defect, the difference of the two curves is extended as a straight line. Levels have Kumagai and Oba's correction (Phys. Rev. B 89, 195205), and count from that method's own band edges. The ions beyond the cell are added, as a second vibration that a point charge displaces, to the relaxation energies, Huang–Rhys factors, light, barriers and cross-sections. Cross-sections follow Alkauskas, Yan and Van de Walle (Phys. Rev. B 90, 075202), on each method's anharmonic curves. All take HSE06's electron–phonon coupling with the bands within 26 meV of the edge, uncorrected for the cell's charge, and a point charge's Sommerfeld factor at HSE06's harmonic mean mass. That analysis is by our own code. There is no spin–orbit coupling, dispersion term, vibrational entropy or narrowing of the gap by vibrations.", "lab_check": {"result": "This kind missed most of the marks that were set before it was compared with measurements. Only its levels passed. The figures are HSE06's, mostly for Si, Ge and GaN, and no gate oxide or silicon nitride was checked.", "levels": "Passed in HSE06 and DD-r²SCAN, and missed in the other two. 55 of 57 were found, and missed by 0.13 eV on average (10% of the gap), and by up to 0.67. DD-r²SCAN's missed by 0.13, HISS's by 0.18 and r²SCAN's by 0.28. Differences within a host missed by 0.14 eV, which is 90% of their mean size, though those over 0.2 eV had the right sign in 93% of pairs. The only three in oxides (Ga₂O₃ and ZnO) were all about 0.4 eV too shallow (34 to 71% of their depth). HSE06's gaps of GaN and AlN are 8% too narrow, and the other hybrids' 5 to 16% too wide. Oxides' gaps may be further off.", "relaxation_energies": "Missed. 20 were too large by 0.17 eV on average (53% of the measured mean), as an offset and not a factor, and the other hybrids' were larger still. In GaN about 0.07 eV of that comes from how the measured ones are defined. Changes within a host were good to 28%, and those over 0.1 eV had the right sign in 96% of pairs. Ten phonon energies were 37% too low, largely as they leave out the ions beyond the cell.", "light": "Missed. All 16 energies were too low, by 0.45 eV on average (17%; DD-r²SCAN's missed by 12% and HISS's by 11%) and by up to 1.3 in ZnO, though changes over 0.2 eV within a host all had the right sign. Ten widths in GaN were within 11% on average, but their order was unreliable.", "cross_sections": "Missed badly. 30 of 44 got a value. The 16 that release under three times their relaxation energy were off by a median factor of 10, and by up to 10⁵. The other 14 were off by a median factor of about 6,000, and by up to 10¹⁰ or more, nearly all too low, as were all 7 at attractive centres.", "barriers": "Missed. The cross-sections' own had a value for only 11, which missed by 0.02 eV on average, or as much as their size. Of the 16 classical barriers on the curves, 8 were under 0.1 eV, and the rest were 0.12 to 2.3 eV. So a high barrier or a small cross-section here doesn't show that the real capture is slow."}, "known_error": "A random sample, of 69 levels of 25 defects, was repeated in HSE06 in a cell about twice as large, at one k-point. In gaps over 2 eV the levels moved by 0.3% of the gap on average, the relaxation energies by 1.5% of their mean and the barriers by 5% of theirs. In narrower gaps those were 1.3%, 7% and 27%, the last mostly in a few cases. Cross-sections typically moved under twofold, but at worst by over 10⁵ (in Ge). By the later, fuller set of those repeats, about one in nine distances between the minima, and one in seven Huang–Rhys factors, moved by 10% or more. Searching 26 crossings in all coordinates changed their barriers by about 20% of their mean, and lowered 5 by over 0.1 eV. In a small cell, VASP's HSE06 repeated 172 sums of the two relaxation energies to 0.3% of their mean in the wider gaps, and to 0.5% in the narrower. In one more it ended in another electronic state, and was 55% higher. A barrier that rests on an extended curve is rough. Searching 47 defects again, with three times the random moves, found a state that was over 0.1 eV lower at 5 of their 154 stable charges (3%), all in oxides.", "definitions": "Q is the mass-weighted distance along the straight line from the higher charge's minimum (x = 0) to the lower's (x = 1). A charge's relaxation energy is its energy at the other's structure above its own minimum. Its phonon energy is from the cell's curvature along Q about that minimum, and its Huang–Rhys factor counts the phonons in its relaxation. A barrier on the curves is the least classical energy at which the two states meet, with the carrier at its band's edge. Tunnelling or a crossing off the line can make a real activation energy far lower, and a repulsive centre's field adds to it. Marcus's is (released − λ)²/4λ, for the mean relaxation energy λ, where the two are within twofold. A capture is inverted if it releases more than the final charge's relaxation energy. Light's energies are vertical ones, between the level and that band's edge. They're given where they lie in the gap and both charges keep the carrier on the defect, and don't show that it glows. A width is at half height, for a Gaussian. It takes one vibration along the line for all those in the cell, and so is narrower than they would give wherever soft and stiff ones both take part. A cross-section is for direct capture by many phonons alone, into one final structure, and is the coefficient over √(3kT/m), with the density-of-states mass. It leaves out capture through excited or hydrogen-like states, other vibrations, Auger capture and light, so a real one can be far larger. The carrier is taken to be in its band, though many oxides trap holes by themselves. A host's atom between the sites, with an empty site beside it, has sometimes just swung aside by about 1 Å, with its bonds whole. A small v is a vacancy.", "notes_with_values_in_HSE06_unless_they_name_another_method": ["In this host HSE06 traps a hole with no defect, about 0.18 eV from its band's edge. So a defect binds one only by as much as its level is deeper than that.", "Some of these results are doubtful; see the notes after them."], "band_gap_eV": {"HSE06": 5.29, "DD-r²SCAN": 6.01, "HISS": 6.14, "r²SCAN": 4.15}, "level_above_valence_band_eV": {"HSE06": 4.16, "DD-r²SCAN": 4.49, "HISS": 4.84, "r²SCAN": 3.31}, "distance_between_the_minima_u½Å": {"HSE06": 2.49, "DD-r²SCAN": 2.5, "HISS": 2.41, "r²SCAN": 2.4}, "longest_move_of_an_atom_Å": {"HSE06": 0.18, "DD-r²SCAN": 0.18, "HISS": 0.17, "r²SCAN": 0.17}, "part_of_each_relaxation_energy_from_ions_beyond_the_cell_eV": 0.27, "states": [{"charge": -3, "net_spin_μB": 0, "structure_in_HSE06": "One O lies between the sites, with 3 Zr at 2.04 to 2.38 Å and 4 O at 2.42 to 2.65 Å. One O lies between the sites, with 4 Zr at 2.11 to 2.29 Å and 5 O at 2.44 to 2.72 Å. One Re lies 0.54 Å from a 7-fold site of Zr, with 4 O at 1.93 to 2.25 Å and 2 Zr at 2.67 to 2.74 Å. A 3-fold site of O is empty, 1.24 Å from the O, 1.23 Å from the O and 4.30 Å from the Re. A 3-fold site of O is empty, 4.03 Å from the O, 1.78 Å from the O and 1.62 Å from the Re. The two empty sites are 2.80 Å apart.", "relaxation_energy_eV": {"HSE06": 0.96, "DD-r²SCAN": 1.0, "HISS": 1.03, "r²SCAN": 0.89}, "phonon_energy_meV": {"HSE06": 31, "DD-r²SCAN": 32, "HISS": 33, "r²SCAN": 30}, "Huang_Rhys_factor": {"HSE06": 25.0, "DD-r²SCAN": 26.0, "HISS": 26.0, "r²SCAN": 23.0}}, {"charge": -4, "net_spin_μB": 1, "structure_in_HSE06": "One O lies between the sites, with 3 Zr at 2.04 to 2.35 Å and 4 O at 2.42 to 2.64 Å. One O lies between the sites, with 4 Zr at 2.13 to 2.28 Å and 5 O at 2.44 to 2.73 Å. One Re lies 0.57 Å from a 7-fold site of Zr, with 4 O at 2.01 to 2.17 Å and 2 Zr at 2.59 to 2.72 Å. A 3-fold site of O is empty, 1.27 Å from the O, 1.21 Å from the O and 4.24 Å from the Re. A 3-fold site of O is empty, 4.05 Å from the O, 1.82 Å from the O and 1.60 Å from the Re. The two empty sites are 2.80 Å apart.", "relaxation_energy_eV": {"HSE06": 0.98, "DD-r²SCAN": 1.02, "HISS": 1.04, "r²SCAN": 0.88}, "phonon_energy_meV": {"HSE06": 32, "DD-r²SCAN": 32, "HISS": 34, "r²SCAN": 31}, "Huang_Rhys_factor": {"HSE06": 25.0, "DD-r²SCAN": 26.0, "HISS": 26.0, "r²SCAN": 23.0}}], "electron_capture": {"reaction": "Re_Zr(-3) + e⁻ → Re_Zr(-4)", "centre": "repulsive", "energy_released_eV": {"HSE06": 1.13, "DD-r²SCAN": 1.52, "HISS": 1.29, "r²SCAN": 0.84}, "barrier_on_the_curves_eV": {"HSE06": 0.01, "DD-r²SCAN": 0.07, "HISS": 0.02, "r²SCAN": 0.0}, "Marcus's_barrier_eV": {"HSE06": 0.01, "DD-r²SCAN": 0.07, "HISS": 0.02, "r²SCAN": 0.0}, "emitted_light_eV": {"HSE06": 0.15, "DD-r²SCAN": 0.51, "HISS": 0.25}, "absorbed_light_that_frees_the_carrier_eV": {"HSE06": 2.09, "DD-r²SCAN": 2.52, "HISS": 2.32, "r²SCAN": 1.73}, "no_cross_section": "No usable electron–phonon coupling was obtained."}, "hole_capture": {"reaction": "Re_Zr(-4) + h⁺ → Re_Zr(-3)", "centre": "attractive", "energy_released_eV": {"HSE06": 4.16, "DD-r²SCAN": 4.49, "HISS": 4.84, "r²SCAN": 3.31}, "barrier_rests_on_an_extended_curve_in": "HSE06, DD-r²SCAN, HISS and r²SCAN", "barrier_on_the_curves_eV": {"HSE06": "over 2.5", "DD-r²SCAN": "over 2.5", "HISS": "over 2.5"}, "Marcus's_barrier_eV": {"HSE06": "over 2.5", "DD-r²SCAN": "over 2.5", "HISS": "over 2.5", "r²SCAN": 1.67}, "emitted_light_eV": {"HSE06": 3.2, "DD-r²SCAN": 3.49, "HISS": 3.81, "r²SCAN": 2.43}, "its_width_at_0_K_eV": {"HSE06": 0.49, "DD-r²SCAN": 0.5, "HISS": 0.51, "r²SCAN": 0.47}, "absorbed_light_that_frees_the_carrier_eV": {"HSE06": 5.14, "DD-r²SCAN": 5.5, "HISS": 5.89}, "doubts_on_the_cross_section": "In HSE06 the capture releases over three times its relaxation energy, where one vibration gives far too little, and other routes usually take over. An attractive centre often captures much faster through its hydrogen-like states.", "direct_multiphonon_cross_section_at_300_K_cm²": {"HSE06": "under 1e-24", "DD-r²SCAN": "under 1e-24", "HISS": "under 1e-24", "r²SCAN": "under 1e-24"}, "in_HSE06": {"coupling_eV_per_u½Å": 0.0074, "coupling_taken_at": "Re_Zr(-3)", "Sommerfeld_factor_at_300_K": 52.0}}, "agreement_between_methods": {"the_level_lies": {"in the gap's upper half": "HSE06, DD-r²SCAN, HISS and r²SCAN"}, "the_lower_barrier_on_the_curves_is": {"the electron's": "HSE06, DD-r²SCAN, HISS and r²SCAN"}, "the_electron's_capture_is": {"inverted": "HSE06, DD-r²SCAN and HISS", "not inverted": "r²SCAN"}, "the_hole's_capture_is": {"inverted": "HSE06, DD-r²SCAN, HISS and r²SCAN"}, "range_of_λ_among_the_hybrids_as_percent_of_its_mean": 7}, "atoms_in_HSE06": {"orbital_that_takes_the_carrier": "By Löwdin's projections at x = 0.5 and one k-point, which can make like atoms differ, it has 66% on Re1 (mostly d) and 6% on O3 (mostly p), and 2% on the half of the atoms that is furthest from the defect.", "bonds_and_near_distances_that_change_most_Å_from_-3_to_-4": ["Zr3–Re1 2.739 → 2.587", "O9–Zr3 2.575 → 2.714", "O4–Re1 1.932 → 2.067", "Zr6–O5 2.298 → 2.191", "O6–Re1 2.253 → 2.168", "O3–Re1 1.925 → 2.010"], "columns": "atom | place at x = 0, in Å from the defect's middle | move to x = 1, in Å | moments at x = 0 and 1, in μB | Bader charges likewise", "nearest_atoms": ["Re1 | 0.18 0.83 2.80 | 0.09 0.02 -0.07 | 0.00 0.83 | 1.06 0.77", "O1 | 0.45 -0.97 -2.38 | 0.01 -0.01 -0.02 | 0.00 0.00 | -1.31 -1.31", "O2 | -0.35 0.28 -0.45 | -0.03 -0.01 -0.04 | 0.00 0.00 | -1.37 -1.37", "Zr1 | -1.75 1.26 1.00 | -0.04 0.02 0.00 | 0.00 0.00 | 2.46 2.45", "Zr2 | -1.38 -1.43 -1.59 | 0.02 0.01 0.02 | 0.00 0.00 | 2.71 2.70", "Zr3 | 0.78 -0.97 0.82 | -0.03 0.06 0.06 | 0.00 -0.04 | 2.45 2.29", "Zr4 | 1.12 0.95 -2.01 | 0.00 -0.01 0.01 | 0.00 0.00 | 2.70 2.70", "O3 | -1.22 2.15 2.86 | -0.10 -0.09 0.05 | 0.00 0.05 | -1.26 -1.28", "O4 | -0.70 -0.49 3.90 | -0.04 0.01 0.05 | 0.00 0.04 | -1.27 -1.31", "O5 | 1.96 -0.05 2.36 | 0.17 -0.03 0.00 | 0.00 0.03 | -1.34 -1.35", "O6 | 1.44 2.53 2.03 | 0.00 0.02 0.04 | 0.00 0.02 | -1.36 -1.36", "Zr5 | 1.56 -1.11 -4.48 | 0.00 0.00 0.00 | 0.00 0.00 | 2.72 2.71", "O7 | 0.63 0.67 -4.16 | 0.00 0.01 -0.01 | 0.00 0.00 | -1.32 -1.32", "O8 | 2.33 -0.07 -0.32 | 0.00 0.00 -0.02 | 0.00 0.00 | -1.40 -1.41", "O9 | 1.96 -2.77 -0.59 | 0.03 -0.03 -0.02 | 0.00 0.00 | -1.38 -1.37", "Zr6 | 3.05 1.48 1.03 | -0.04 -0.03 0.01 | 0.00 0.00 | 2.71 2.68", "Zr7 | -2.47 3.62 3.64 | 0.02 -0.05 -0.02 | 0.00 0.02 | 2.72 2.70"]}, "curves_in_HSE06": {"columns": "x | Q in u½Å | the cell's energy in eV above its own minimum, of Re_Zr(-3) | of Re_Zr(-4). Brackets mark a point that the curve leaves out, as one charge's electrons are changing their state there or before it, and a dash one that wasn't obtained.", "points": ["-1.89 | -4.71 | 2.604 | –", "-1.39 | -3.47 | 1.402 | –", "-0.91 | -2.28 | 0.601 | (2.197)", "-0.44 | -1.11 | 0.142 | 1.436", "0.00 | 0.00 | 0.000 | 0.708", "0.25 | 0.62 | 0.044 | 0.403", "0.50 | 1.24 | 0.176 | 0.181", "0.75 | 1.87 | 0.394 | 0.046", "1.00 | 2.49 | 0.693 | 0.000", "1.44 | 3.58 | 1.403 | 0.146", "1.88 | 4.69 | 2.370 | 0.610", "2.33 | 5.79 | 3.599 | 1.409", "2.79 | 6.93 | (5.185) | 2.607"]}, "host_crystal": {"primitive_cell_Å": ["5.1534 0.0000 -0.0098", "0.0000 5.2249 0.0000", "-0.8617 0.0000 5.2606"], "supercell_matrix": [[-1, -2, -1], [1, -2, 1], [-2, 1, 1]], "nearest_image_Å": 12.5, "means_over_directions_in_r²SCAN": {"optical_permittivity": 4.86, "static_permittivity": 20.1, "mean_longitudinal_optical_phonon_meV": 87}, "masses_of_one_band_and_valley_in_HSE06": {"electron": {"density_of_states": 3.1, "harmonic_mean": 1.4}, "hole": {"density_of_states": 3.3, "harmonic_mean": 2.6}}}, "notes_on_the_results": {"notes_with_values_in_HSE06_unless_they_name_another_method": ["This Re_Zr(-3) lies 0.66 eV above the lowest that was found at that charge, and so is metastable. The level between the two charges' lowest states is at 4.82 eV from the valence band's edge.", "Re_Zr(-3) is never the lowest charge (a negative U), by at least 0.04 eV: -1 and -5 are equal at 4.84 eV from the valence band's edge.", "At its own structure Re_Zr(-3) has a lower electronic state than the one whose values are given: by 0.07 eV in DD-r²SCAN (net spin 0 μB), 0.06 eV in HISS (net spin 0 μB) and 0.03 eV in r²SCAN (net spin 0 μB).", "At the other charge's structure Re_Zr(-3) has a lower electronic state than the one whose values are given: by 0.28 eV in HSE06 (net spin 2 μB), 0.44 eV in DD-r²SCAN (net spin 2 μB), 0.42 eV in HISS (net spin 2 μB) and 0.27 eV in r²SCAN (net spin 2 μB).", "Re_Zr(-4) is never the lowest charge (a negative U), by at least 0.02 eV: -1 and -5 are equal at 4.84 eV from the valence band's edge."]}, "run_times": ["HSE06 relaxation and search for lower electronic states in our DFT code, 2 runs (144 atoms): 24 to 28 s each on one H200.", "HSE06 relaxation and search for lower electronic states in our DFT code, 2 runs (144 atoms): 35 to 72 s each on one H100.", "HSE06 in our DFT code: both charges' relaxations, the points of both curves, and the searches for lower electronic states (144 atoms): 222 s on one H100.", "HSE06 relaxation of the perfect supercell, and band edges in the primitive cell, in our DFT code (144 atoms): 16 s on one H200.", "HSE06 electron–phonon couplings with the band edges in our DFT code (144 atoms): 59 s on one H100.", "DD-r²SCAN in our DFT code: both charges' relaxations, the points of both curves, and the searches for lower electronic states (144 atoms): 498 s on one H100.", "DD-r²SCAN relaxation of the perfect supercell, and band edges in the primitive cell, in our DFT code (144 atoms): 24 s on one H200.", "HISS in our DFT code: both charges' relaxations, the points of both curves, and the searches for lower electronic states (144 atoms): 513 s on one H100.", "HISS relaxation of the perfect supercell, and band edges in the primitive cell, in our DFT code (144 atoms): 33 s on one H200.", "r²SCAN in our DFT code: both charges' relaxations, the points of both curves, and the searches for lower electronic states (144 atoms): 1,638 s on 32 vCPUs (Intel Xeon).", "r²SCAN relaxation of the perfect supercell, and band edges in the primitive cell, in our DFT code (144 atoms): 12 s on 32 vCPUs (AMD EPYC)."]}